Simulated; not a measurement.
{"formula": "SrCaTiO4", "space_group": "I4mm", "property": "dielectric response", "method": {"name": "r²SCAN perturbation theory, at 0 K", "program": "dft"}, "notes": ["The indices and the reflectance, at normal incidence, hold well below the gap and above the vibrations, and the polarisability is by Clausius and Mossotti's relation. A single permittivity is a mean over directions, and the single index and the reflectance follow from the mean electronic permittivity. The principal indices are listed lowest first, and the birefringence is their spread.", "Tensors have x along a and y in the plane of a and b, and a Born tensor is that of the atom at its site's listed position, with a row for each direction of the field. An element's sites are numbered in the structure's order.", "The listed frequencies are harmonic, at Γ and transverse, with each degenerate set given once. Stability away from Γ wasn't calculated.", "The remaining notes are on the crystal's structure and ground state.", "The gap in r²SCAN is typically 20 to 30% too narrow, by our tests."], "caution": "Some of these results are doubtful; see the notes after them.", "structure": {"cell": {"a": 3.854, "c": 12.252}, "sites": [["Sr", "2a", 0, 0, 0], ["Ca", "2a", 0, 0, 0.2915], ["Ti", "2a", 0, 0, 0.649], ["O", "2a", 0, 0, 0.4819], ["O", "2a", 0, 0, 0.806], ["O", "4b", 0, 0.5, 0.1496]], "relaxed_in": "r²SCAN", "starting_structure": "a calculated one from the Alexandria database"}, "values": {"static_permittivity": null, "electronic_permittivity": 4.6, "ionic_permittivity": null, "refractive_index": 2.14, "principal_refractive_indices": [2.12, 2.155, 2.155], "birefringence": 0.035, "reflectance_below_the_gap": 0.132, "electronic_polarisability_Å3_per_formula_unit": 11.8, "static_permittivity_tensor": null, "electronic_permittivity_tensor": [[4.65, 0, 0], [0, 4.65, 0], [0, 0, 4.49]], "born_charges_e": [{"site": "Sr", "mean": 2.46, "tensor": [[2.33, 0, 0], [0, 2.33, 0], [0, 0, 2.72]]}, {"site": "Ca", "mean": 2.45, "tensor": [[2.32, 0, 0], [0, 2.32, 0], [0, 0, 2.71]]}, {"site": "Ti", "mean": 6.32, "tensor": [[6.84, 0, 0], [0, 6.84, 0], [0, 0, 5.27]]}, {"site": "O1", "mean": -2.62, "tensor": [[-2.08, 0, 0], [0, -2.08, 0], [0, 0, -3.69]]}, {"site": "O2", "mean": -2.62, "tensor": [[-1.98, 0, 0], [0, -1.98, 0], [0, 0, -3.9]]}, {"site": "O3", "mean": -3.0, "tensor": [[-5.45, 0, 0], [0, -1.98, 0], [0, 0, -1.56]]}], "infrared_active_frequencies_cm-1": [41, 139, 212, 221, 228, 251, 284, 328, 491, 582, 619], "permittivity_that_each_adds": null, "other_optical_frequencies_cm-1": [293], "highest_polar_longitudinal_frequency_cm-1": 774}, "ground_state": {"method": "r²SCAN", "program": "dft", "energy_above_hull_meV_per_atom": 53, "magnetic_order": "none"}, "notes_on_the_results": {"notes": ["The static permittivity is too unsure to count as a result. It rests on a polar vibration so soft, at 41 cm⁻¹, that a small error in the forces would change it by more than a fifth. As calculated, the static permittivity would be 405 in the plane of a and b and 21.6 along c, with a mean of 277. The polar vibrations' mean frequency, weighted by what each adds and taken over inverse squares, is only roughly 43 cm⁻¹.", "The lowest optical vibration's kinetic energy is 50% O and 49% Ca, and the highest one's 98% O."], "on_the_method": {"known_error": "In our tests against measurements, in r²SCAN, electronic permittivities under 5, in transition metals' compounds, were typically 10% off (4 crystals)."}}, "run_times": {"this_property": ["r²SCAN DFPT Γ-point phonons, permittivity and Born charges with their ground state (7 atoms, 147 k-points, further k-points of its own for the field's response): 69 s on 4 vCPUs (Intel Xeon)."]}}